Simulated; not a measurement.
{"formula": "YFe3", "space_group": "R-3m", "property": "relaxed structure and formation energy", "method": {"name": "r²SCAN", "program": "dft", "known_error": "On magnetic metals in our tests, it missed measured formation enthalpies by 0.08 eV per atom and volumes by 2% on average. Its competing phases and elements may have used one too. Put on one zero, their energies agreed within 0.13 meV per atom in nine of ten, but about one magnetic run in fifty ended in another state."}, "notes": ["A learned potential took the relaxation's first steps, and DFT finished it. No distortion of lower symmetry was looked for, except any that an order of spins or orbitals brings, so the crystal may be unstable against one.", "The hull is built from a list of measured and predicted phases of these elements, in the same method. Most of those were relaxed by a learned potential and then loosely by DFT, which in a few left the potential's cell as it was.", "In our tests the cohesive energies of 22 transition metals missed by 0.4 eV per atom on average, and a compound carries its elements' errors in proportion.", "The states at the Fermi level are averaged over about 0.1 eV.", "A label such as Y1 counts that element's sites, in the structure's order.", "r²SCAN puts the magnetic metals Cr, Fe and Co too low in energy beside many of their compounds, so one that has been made can seem unstable, most of all where that element is among its competing phases. In our tests, the formation energies of CoSb, Co₂P, Zr₂Co, HfCo₂, FeGe, FeSi and Cr₃Si lay about 0.1 to 0.2 eV per atom above measured ones, but those of Pt's alloys with Cr or Fe (CrPt₃, FePt, FePt₃ and Fe₃Pt) lay about as far below.", "r²SCAN can give a metal moments that are too large, or that the real one lacks, and can choose the wrong order."], "values": {"formation_energy_eV_per_atom": 0.011, "energy_above_hull_meV_per_atom": 28, "cohesive_energy_eV_per_atom": 4.52, "band_gap_eV": 0.0, "states_at_fermi_level_per_eV_per_atom": 0.58, "unenhanced_sommerfeld_coefficient_mJ_per_K2_per_mol_of_atoms": 1.38, "density_g_per_cm3": 6.75, "volume_Å3_per_atom": 15.77, "magnetic_order": "ferrimagnetic", "kind_of_order_is_decided_in_this_method": true, "net_moment_μB_per_formula_unit": 6.47, "dimensions_of_bonding": 3, "is_polar": false, "nearest_neighbours_Å": {"Fe–Fe": 2.45, "Y–Fe": 3.0}, "neighbours": {"Y1": "18 Fe (6 at 3.00 and 12 at 3.25 Å) and 2 Y at 3.46 Å", "Y2": "12 Fe (6 at 3.00, 3 at 3.05 and 3 at 3.10 Å) and 4 Y (3 at 3.22 and 1 at 3.46 Å)", "Fe1": "6 Fe at 2.58 Å and 6 Y at 3.05 Å [icosahedron]", "Fe2": "9 Fe (3 at 2.45, 3 at 2.47 and 3 at 3.00 Å) and 3 Y at 3.00 Å", "Fe3": "7 Fe at 2.45 to 2.62 Å and 5 Y (2 at 3.00, 1 at 3.10 and 2 at 3.25 Å) [icosahedron]"}, "lowest_mixture_of_other_formulas": [{"formula": "Y6Fe23", "space_group": "Fm-3m", "share_of_atoms": 0.946, "formation_energy_eV_per_atom": -0.017, "structure_is_from": "the Materials Project"}, {"formula": "Y", "share_of_atoms": 0.054}], "energy_above_that_mixture_meV_per_atom": 28}, "measured": ["The measured magnetic order is ferromagnetic (quoted by Kądziołka-Gaweł and Bajorek, Hyperfine Interactions, 2014).", "The measured net moment is 5.32 μB per formula unit, at 2 K, by SQUID magnetometry, on a polycrystal (Kądziołka-Gaweł and Bajorek, Hyperfine Interactions, 2014).", "Another published value of the net moment is 4.88 μB per formula unit, at a low temperature (quoted by Abu-Elmagd et al., Scientific Reports, 2023).", "The measured melting point is about 1608 K (quoted by Ye et al., Journal of Materials Informatics, 2023).", "A real order can be non-collinear, or repeat over a longer distance than any of the few arrangements that are calculated.", "A measured moment includes the orbital part, which a calculation without spin–orbit coupling leaves out.", "Measured: saturation moment per atom 1.25 μB.", "Measured: saturation moment per atom 1.31 μB."], "structure": {"cell": {"a": 5.188, "c": 24.366}, "sites": [["Y", "3a", 0, 0, 0], ["Y", "6c", 0, 0, 0.1421], ["Fe", "3b", 0, 0, 0.5], ["Fe", "6c", 0, 0, 0.3325], ["Fe", "18h", 0.1653, 0.8347, 0.4136]], "relaxed_in": "r²SCAN", "before_relaxation": {"source": "a calculated one from the Materials Project", "space_group": "R-3m", "cell": {"a": 5.147, "c": 24.315}, "sites": [["Y", "3a", 0, 0, 0], ["Y", "6c", 0, 0, 0.142], ["Fe", "3b", 0, 0, 0.5], ["Fe", "6c", 0, 0, 0.3326], ["Fe", "18h", 0.166, 0.834, 0.4143]]}}, "notes_on_the_results": {"notes": ["The formation energy is relative to hcp Y (ferromagnetic in r²SCAN, unlike the real metal; the moments lower it by about 40 meV per atom) and ferromagnetic bcc Fe.", "Another structure of this formula, one from the Materials Project in space group P6_3/mmc, is level with the crystal, and has nearly the same volume.", "The relaxed crystal is itself among the listed phases, one from the Materials Project, and the Materials Project or the COD lists a sample in its space group."]}, "run_times": {"relaxation_and_ground_state": ["r²SCAN single point, 2 runs (12 atoms, spin-polarised): 24 s (64 k-points) and 39 s (256 k-points, light settings) on 4 vCPUs (AMD EPYC).", "r²SCAN relaxation, 5 runs (spin-polarised): from 13 s (12 atoms, 196 k-points, 6 steps) to 30 s (24 atoms, 98 k-points, 6 steps) on 16 vCPUs (AMD EPYC), summing to 1.7 min.", "r²SCAN single point, 7 runs (12 atoms, 256 k-points, light settings): from 10 s to 30 s (spin-polarised) on 4 vCPUs (AMD EPYC), summing to 2.5 min.", "r²SCAN single point, 10 runs (spin-polarised): from 9 s (12 atoms, 500 k-points) to 39 s (12 atoms, 256 k-points, light settings) on 16 vCPUs (AMD EPYC), summing to 3.5 min.", "r²SCAN single point with band energies (12 atoms, 500 k-points, bands at 150 k-points, spin-polarised): 23 s on 16 vCPUs (AMD EPYC).", "Together these used 1.7 vCPU-hours."]}}